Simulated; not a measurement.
{"formula": "NaBaIr", "space_group": "R-3m", "property": "relaxed structure and formation energy", "method": {"name": "r²SCAN", "program": "dft", "known_error": "On alloys and other crystals with few anions or none in our tests, it missed measured formation enthalpies by 0.05 eV per atom and volumes by 1.5% on average. Its competing phases and elements may have used any of our builds. Put on one zero, their energies agreed within 0.13 meV per atom in nine of ten, but about one magnetic run in fifty ended in another state."}, "notes": ["A learned potential took the relaxation's first steps, and DFT finished it. No distortion of lower symmetry was looked for, except any that an order of spins or orbitals brings, so the crystal may be unstable against one.", "The values with spin–orbit coupling rest on a further run, with no atom moved and the spins started along c. All the others leave it out.", "The hull is built from a list of measured and predicted phases of these elements, in the same method. Most of those were relaxed by a learned potential and then loosely by DFT, which in a few left the potential's cell as it was.", "In our tests the cohesive energies of 22 transition metals missed by 0.4 eV per atom on average, and a compound carries its elements' errors in proportion.", "The states at the Fermi level are averaged over about 0.1 eV.", "The formation energy is relative to bcc Na, bcc Ba and fcc Ir.", "Our list of phases has no other structure of this formula, so none was compared.", "The magnetic orders were compared without spin–orbit coupling, which is strong on Ir, and can change which is lowest."], "caution": "Some of these results are doubtful; see the notes after them.", "values": {"formation_energy_eV_per_atom": -0.189, "energy_above_hull_meV_per_atom": 24, "cohesive_energy_eV_per_atom": 3.6, "band_gap_eV": 0.0, "states_at_fermi_level_per_eV_per_atom": 0.65, "unenhanced_sommerfeld_coefficient_mJ_per_K2_per_mol_of_atoms": 1.52, "density_g_per_cm3": 4.9, "volume_Å3_per_atom": 39.84, "magnetic_order": "antiferromagnetic", "kind_of_order_is_decided_in_this_method": false, "net_moment_μB_per_formula_unit": 0.0, "formation_energy_with_spin_orbit_eV_per_atom": -0.189, "band_gap_with_spin_orbit_eV": 0.0, "states_at_fermi_level_with_spin_orbit_per_eV_per_atom": 0.62, "dimensions_of_bonding": 3, "is_polar": false, "nearest_neighbours_Å": {"Ir–Ir": 2.52, "Ba–Ir": 3.3, "Na–Na": 3.77}, "neighbours": {"Na": "3 Na at 3.77 Å and 3 Ba at 4.48 Å [6 more Na at 4.37 Å]", "Ba": "6 Ir at 3.30 Å, 7 Ba (1 at 4.27 and 6 at 4.37 Å) and 3 Na at 4.48 Å", "Ir": "3 Ir at 2.52 Å and 6 Ba at 3.30 Å"}, "lowest_mixture_of_other_formulas": [{"formula": "Ba8Ir7", "space_group": "P-6m2", "share_of_atoms": 0.556, "formation_energy_eV_per_atom": -0.312, "structure_is_from": "our own calculations"}, {"formula": "Na", "share_of_atoms": 0.333}, {"formula": "BaIr2", "space_group": "P4_332", "share_of_atoms": 0.111, "formation_energy_eV_per_atom": -0.362, "structure_is_by_analogy": true}], "energy_above_that_mixture_meV_per_atom": 24}, "structure": {"cell": {"a": 4.367, "c": 43.43}, "sites": [["Na", "6c", 0, 0, 0.1989], ["Ba", "6c", 0, 0, 0.0492], ["Ir", "6c", 0, 0, 0.3333]], "relaxed_in": "r²SCAN", "before_relaxation": {"source": "a calculated one from the Alexandria database", "space_group": "R-3m", "cell": {"a": 4.396, "c": 42.536}, "sites": [["Na", "6c", 0, 0, 0.1984], ["Ba", "6c", 0, 0, 0.0503], ["Ir", "6c", 0, 0, 0.3334]]}}, "notes_on_the_results": {"notes": ["The relaxed crystal is itself among the listed phases, one from Alexandria.", "The magnetic order is undecided, since the lowest states are too close to rank with confidence. DFT often gives a metal weak moments that the real one lacks, so this one's may not be real."]}, "run_times": {"relaxation_and_ground_state": ["The learned potential PET-MAD, first guess at the structure, which DFT may not use (6 atoms): 14 s on 4 vCPUs (AMD EPYC).", "r²SCAN single point, 6 runs: from 7 s (6 atoms, 128 k-points, light settings) to 32 s (12 atoms, 64 k-points, spin-polarised, light settings) on 4 vCPUs (Intel Xeon), summing to 1.8 min.", "r²SCAN single point, 6 runs (spin-polarised, light settings): from 9 s to 25 s (both of those: 24 atoms, 32 k-points) on 16 vCPUs, summing to 91 s.", "r²SCAN relaxation, 4 runs (spin-polarised): from 8 s (6 atoms, 196 k-points, 5 steps) to 36 s (6 atoms, 512 k-points, 5 steps) on 16 vCPUs, summing to 71 s.", "r²SCAN single point with band energies (12 atoms, 256 k-points, bands at 74 k-points, spin-polarised): 86 s on 16 vCPUs (Intel Xeon).", "r²SCAN single point with density of states (12 atoms, 49 k-points, 392-point k-mesh for the density of states, spin-polarised): 15 s on 16 vCPUs (Intel Xeon).", "r²SCAN+SOC single point with density of states (12 atoms, 49 k-points, 392-point k-mesh for the density of states): 90 s on 16 vCPUs (Intel Xeon).", "Together these used 1.7 vCPU-hours."]}}